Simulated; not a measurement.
{"series": "The ions of M(NtBu)(OH), in the gas", "what_changes": "the central atom, M", "about": "These values are gathered from the members' own records, and the series may have further members that aren't given here. A pair of members is compared in the methods that have both. The methods disagree on it if two put it in opposite orders, each by more than any stated margin, and it's otherwise too close to tell if one is within that margin. Signs are counted likewise. A percentage is null where the mean size is within the margin. Agreement between methods doesn't show that they're right.", "quantities": [{"quantity": "the vertical ionisation energy, in eV", "methods_and_checks": ["Single points in PySCF, in a triple-zeta basis with diffuse functions (quadruple zeta for CCSD(T)), on ωB97X-D3(BJ) structures, with a shared spin–orbit shift and, unless the value is vertical, zero-point energy. A member may never have been made. The check that follows covers only the members that are marked as within it. On 24 measured vertical ionisation energies of transition metals' compounds (d⁰ and d¹⁰ halides and oxides, metallocenes and two carbonyls), ωB97M-V is off by a mean of 0.22 eV (2.3%), which passes the limit of 5% that was set beforehand, as do its trends."], "members": [{"member": "Nb(NtBu)(OH)", "note": "The singlet of Nb(NtBu)(OH) lies too close to its triplet to be sure of its spin.", "ωB97M-V": 6.52, "PBE0-D3(BJ)": 6.53, "r²SCAN-D4": 6.48, "B2GP-PLYP-D3(BJ)": 6.45, "CCSD(T)": 6.46}, {"member": "Ta(NtBu)(OH)", "note": "In ωB97M-V, Ta(NtBu)(OH) is a mixture of spins (⟨S²⟩ is 0.19, against 0.00 for a pure singlet), and no energy is corrected for that.", "ωB97M-V": 6.83, "PBE0-D3(BJ)": 6.62, "r²SCAN-D4": 6.56, "B2GP-PLYP-D3(BJ)": 6.55, "CCSD(T)": 6.8}, {"member": "Mo(NtBu)(OH)", "note": "In the reference determinant of B2GP-PLYP-D3(BJ), Mo(NtBu)(OH)⁺ at the neutral's structure is a mixture of spins (⟨S²⟩ is 2.32, against 2.00 for a pure triplet), which makes B2GP-PLYP-D3(BJ) less sure.", "ωB97M-V": 7.39, "PBE0-D3(BJ)": 7.47, "r²SCAN-D4": 7.58, "B2GP-PLYP-D3(BJ)": 7.57, "CCSD(T)": 7.57}], "agreement": {"margin": 0.05, "all methods": {"on_each_member's_sign": {"agree": 3, "disagree": 0}, "on_each_pair's_order": {"agree": 3, "disagree": 0}}, "PBE0-D3(BJ) against ωB97M-V": {"on_each_member's_sign": {"agree": 3, "disagree": 0}, "on_each_pair's_order": {"agree": 3, "disagree": 0}, "mean_difference": -0.04, "mean_absolute_difference_as_percent_of_the_mean_size": 1.4, "mean_absolute_difference_in_changes_between_members_as_percent_of_their_mean_size": 33.3}, "r²SCAN-D4 against ωB97M-V": {"on_each_member's_sign": {"agree": 3, "disagree": 0}, "on_each_pair's_order": {"agree": 3, "disagree": 0}, "mean_difference": -0.04, "mean_absolute_difference_as_percent_of_the_mean_size": 2.4, "mean_absolute_difference_in_changes_between_members_as_percent_of_their_mean_size": 52.9}, "B2GP-PLYP-D3(BJ) against ωB97M-V": {"on_each_member's_sign": {"agree": 3, "disagree": 0}, "on_each_pair's_order": {"agree": 3, "disagree": 0}, "mean_difference": -0.0567, "mean_absolute_difference_as_percent_of_the_mean_size": 2.6, "mean_absolute_difference_in_changes_between_members_as_percent_of_their_mean_size": 52.9}, "CCSD(T) against ωB97M-V": {"on_each_member's_sign": {"agree": 3, "disagree": 0}, "on_each_pair's_order": {"agree": 3, "disagree": 0}, "mean_difference": 0.03, "mean_absolute_difference_as_percent_of_the_mean_size": 1.3, "mean_absolute_difference_in_changes_between_members_as_percent_of_their_mean_size": 27.6}}}, {"quantity": "the adiabatic ionisation energy, in eV", "methods_and_checks": ["Single points in PySCF, in a triple-zeta basis with diffuse functions (quadruple zeta for CCSD(T)), on ωB97X-D3(BJ) structures, with a shared spin–orbit shift and, unless the value is vertical, zero-point energy. A member may never have been made. Each ion has the lowest form that any start reached. Other isomers weren't searched for, and may lie lower. The check that follows covers only the members that are marked as within it. On 23 measured adiabatic ionisation energies of transition metals' compounds (small oxides, carbonyls, Cp compounds and three monofluorides), ωB97M-V is off by a mean of 0.22 eV (2.9%), which passes the limit of 5% that was set beforehand, as do its trends."], "members": [{"member": "Nb(NtBu)(OH)", "note": "The singlet of Nb(NtBu)(OH) lies too close to its triplet to be sure of its spin.", "ωB97M-V": 6.27, "PBE0-D3(BJ)": 6.24, "r²SCAN-D4": 6.22, "B2GP-PLYP-D3(BJ)": 6.13, "CCSD(T)": 6.22}, {"member": "Ta(NtBu)(OH)", "note": "In ωB97M-V, Ta(NtBu)(OH) is a mixture of spins (⟨S²⟩ is 0.19, against 0.00 for a pure singlet), and no energy is corrected for that.", "ωB97M-V": 6.71, "PBE0-D3(BJ)": 6.49, "r²SCAN-D4": 6.44, "B2GP-PLYP-D3(BJ)": 6.44, "CCSD(T)": 6.72}, {"member": "Mo(NtBu)(OH)", "note": "In the reference determinant of B2GP-PLYP-D3(BJ), Mo(NtBu)(OH)⁺ is a mixture of spins (⟨S²⟩ is 2.24, against 2.00 for a pure triplet), which makes B2GP-PLYP-D3(BJ) less sure.", "ωB97M-V": 6.98, "PBE0-D3(BJ)": 6.98, "r²SCAN-D4": 6.92, "B2GP-PLYP-D3(BJ)": 6.99, "CCSD(T)": 7.07}], "agreement": {"margin": 0.05, "all methods": {"on_each_member's_sign": {"agree": 3, "disagree": 0}, "on_each_pair's_order": {"agree": 3, "disagree": 0}}, "PBE0-D3(BJ) against ωB97M-V": {"on_each_member's_sign": {"agree": 3, "disagree": 0}, "on_each_pair's_order": {"agree": 3, "disagree": 0}, "mean_difference": -0.0833, "mean_absolute_difference_as_percent_of_the_mean_size": 1.3, "mean_absolute_difference_in_changes_between_members_as_percent_of_their_mean_size": 31.0}, "r²SCAN-D4 against ωB97M-V": {"on_each_member's_sign": {"agree": 3, "disagree": 0}, "on_each_pair's_order": {"agree": 3, "disagree": 0}, "mean_difference": -0.127, "mean_absolute_difference_as_percent_of_the_mean_size": 1.9, "mean_absolute_difference_in_changes_between_members_as_percent_of_their_mean_size": 31.0}, "B2GP-PLYP-D3(BJ) against ωB97M-V": {"on_each_member's_sign": {"agree": 3, "disagree": 0}, "on_each_pair's_order": {"agree": 3, "disagree": 0}, "mean_difference": -0.133, "mean_absolute_difference_as_percent_of_the_mean_size": 2.1, "mean_absolute_difference_in_changes_between_members_as_percent_of_their_mean_size": 39.4}, "CCSD(T) against ωB97M-V": {"on_each_member's_sign": {"agree": 3, "disagree": 0}, "on_each_pair's_order": {"agree": 3, "disagree": 0}, "mean_difference": 0.0167, "mean_absolute_difference_as_percent_of_the_mean_size": 0.8, "mean_absolute_difference_in_changes_between_members_as_percent_of_their_mean_size": 19.7}}}, {"quantity": "the adiabatic electron affinity, in eV", "methods_and_checks": ["Single points in PySCF, in a triple-zeta basis with diffuse functions (quadruple zeta for CCSD(T)), on ωB97X-D3(BJ) structures, with a shared spin–orbit shift and, unless the value is vertical, zero-point energy. A member may never have been made. Each ion has the lowest form that any start reached. Other isomers weren't searched for, and may lie lower. The check that follows covers only the members that are marked as within it. On 36 measured adiabatic electron affinities of transition metals' compounds (mostly oxides and carbonyls, with only two halides), ωB97M-V is off by a mean of 0.20 eV (9.8%), which passes the limit of 12% that was set beforehand, as do its trends."], "members": [{"member": "Nb(NtBu)(OH)", "note": "The singlet of Nb(NtBu)(OH) lies too close to its triplet to be sure of its spin. The doublet of Nb(NtBu)(OH)⁻ lies too close to its quartet to be sure of its spin.", "ωB97M-V": 0.87, "PBE0-D3(BJ)": 0.88, "r²SCAN-D4": 0.86, "B2GP-PLYP-D3(BJ)": 0.75, "CCSD(T)": 0.9}, {"member": "Ta(NtBu)(OH)", "note": "In ωB97M-V, Ta(NtBu)(OH) is a mixture of spins (⟨S²⟩ is 0.19, against 0.00 for a pure singlet), and no energy is corrected for that.", "ωB97M-V": 0.96, "PBE0-D3(BJ)": 0.82, "r²SCAN-D4": 0.83, "B2GP-PLYP-D3(BJ)": 0.92, "CCSD(T)": 0.92}, {"member": "Mo(NtBu)(OH)", "note": "In the reference determinant of B2GP-PLYP-D3(BJ), Mo(NtBu)(OH)⁻ is a mixture of spins (⟨S²⟩ is 2.21, against 2.00 for a pure triplet), which makes B2GP-PLYP-D3(BJ) less sure.", "ωB97M-V": 0.97, "PBE0-D3(BJ)": 0.64, "r²SCAN-D4": 0.56, "B2GP-PLYP-D3(BJ)": 0.89, "CCSD(T)": 0.93}], "agreement": {"margin": 0.05, "all methods": {"on_each_member's_sign": {"agree": 3, "disagree": 0}, "on_each_pair's_order": {"agree": 0, "disagree": 2, "too_close_to_tell": 1}}, "PBE0-D3(BJ) against ωB97M-V": {"on_each_member's_sign": {"agree": 3, "disagree": 0}, "on_each_pair's_order": {"agree": 0, "disagree": 2, "too_close_to_tell": 1}, "mean_difference": -0.153, "mean_absolute_difference_as_percent_of_the_mean_size": 17.1, "mean_absolute_difference_in_changes_between_members_as_percent_of_their_mean_size": 340.0}, "r²SCAN-D4 against ωB97M-V": {"on_each_member's_sign": {"agree": 3, "disagree": 0}, "on_each_pair's_order": {"agree": 0, "disagree": 1, "too_close_to_tell": 2}, "mean_difference": -0.183, "mean_absolute_difference_as_percent_of_the_mean_size": 19.6, "mean_absolute_difference_in_changes_between_members_as_percent_of_their_mean_size": 400.0}, "B2GP-PLYP-D3(BJ) against ωB97M-V": {"on_each_member's_sign": {"agree": 3, "disagree": 0}, "on_each_pair's_order": {"agree": 2, "disagree": 0, "too_close_to_tell": 1}, "mean_difference": -0.08, "mean_absolute_difference_as_percent_of_the_mean_size": 8.6, "mean_absolute_difference_in_changes_between_members_as_percent_of_their_mean_size": 80.0}, "CCSD(T) against ωB97M-V": {"on_each_member's_sign": {"agree": 3, "disagree": 0}, "on_each_pair's_order": {"agree": 0, "disagree": 0, "too_close_to_tell": 3}, "mean_difference": -0.0167, "mean_absolute_difference_as_percent_of_the_mean_size": 3.9, "mean_absolute_difference_in_changes_between_members_as_percent_of_their_mean_size": 70.0}}}, {"quantity": "the peak of the total cross section for ionisation by electrons, in Å²", "methods_and_checks": ["The binary-encounter-Bethe (BEB) model, on PySCF's Hartree–Fock orbitals with its threshold moved to DFT's ionisation energy, or on G₀W₀'s levels from ωB97X-D3(BJ). Both have core potentials beyond Ne. On 1 measured peak cross section of a transition metal's compound, BEB on Hartree–Fock's levels is off by 0.30 Å² (2.0%), but that is too few to judge."], "members": [{"member": "Nb(NtBu)(OH)", "note": "The singlet of Nb(NtBu)(OH) lies too close to its triplet to be sure of its spin.", "BEB on Hartree–Fock's levels": 19.7, "BEB on G₀W₀'s levels": 22.7}, {"member": "Ta(NtBu)(OH)", "note": "In ωB97M-V, Ta(NtBu)(OH) is a mixture of spins (⟨S²⟩ is 0.19, against 0.00 for a pure singlet), and no energy is corrected for that.", "BEB on Hartree–Fock's levels": 19.7, "BEB on G₀W₀'s levels": 22.2}, {"member": "Mo(NtBu)(OH)", "BEB on Hartree–Fock's levels": 18.9, "BEB on G₀W₀'s levels": 22.2}], "agreement": {"BEB on G₀W₀'s levels against BEB on Hartree–Fock's levels": {"on_each_member's_sign": {"agree": 3, "disagree": 0}, "on_each_pair's_order": {"agree": 1, "disagree": 0, "too_close_to_tell": 2}, "mean_difference": 2.93, "mean_absolute_difference_as_percent_of_the_mean_size": 15.1, "mean_absolute_difference_in_changes_between_members_as_percent_of_their_mean_size": 100.0}}}, {"quantity": "the mean static electronic polarisability, in Å³", "methods_and_checks": ["ωB97M-V without its VV10 term, in PySCF, with all electrons in x2c-TZVPPall and diffuse functions. The polarisability is the electronic part alone, from the dipole in small static fields. The check that follows covers only the members that are marked as within it. On 16 measured polarisabilities (of hydrides, halides, three metallocenes and OsO4), ωB97M-V is off by a mean of 0.31 Å³ (3.6%), which passes the limit of 6% that was set beforehand, as do its trends."], "members": [{"member": "Nb(NtBu)(OH)", "note": "The singlet of Nb(NtBu)(OH) lies too close to its triplet to be sure of its spin.", "ωB97M-V": 19.3}, {"member": "Ta(NtBu)(OH)", "note": "In ωB97M-V, Ta(NtBu)(OH) is a mixture of spins (⟨S²⟩ is 0.19, against 0.00 for a pure singlet), and no energy is corrected for that.", "ωB97M-V": 19.6}, {"member": "Mo(NtBu)(OH)", "ωB97M-V": 17.0}]}]}